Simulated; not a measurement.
{"formula": "Hf2Ni2Ir2ZnAl", "space_group": "P-4m2", "property": "Bader charges", "method": {"name": "r²SCAN, with Bader's analysis of the density", "program": "our DFT code", "known_error": "In our tests on over 100 crystals, our DFT code's and VASP's mean charges of an element differed by 0.01 e in the median, and by about 0.3 e at most, in perchlorates, where our DFT code's match a calculation with all the electrons."}, "notes": ["A Bader charge is not an oxidation state: in a salt it's usually smaller, and in an alloy it also counts how the atoms share the space.", "Our own script averages the atoms' charges, and gives any maximum of the density on a bond between two like atoms of a non-metal or metalloid to those atoms.", "Electrons between the atoms, as in an electride, count as an atom's unless the density has a maximum there.", "The values leave out spin–orbit coupling."], "structure": {"cell": {"a": 4.368, "c": 6.197}, "sites": [["Hf", "1a", 0, 0, 0], ["Hf", "1c", 0.5, 0.5, 0.5], ["Ni", "2g", 0, 0.5, 0.2495], ["Ir", "2g", 0, 0.5, 0.7438], ["Zn", "1b", 0.5, 0.5, 0], ["Al", "1d", 0, 0, 0.5]], "relaxed_in": "r²SCAN", "starting_structure": "a calculated one from the Open Quantum Materials Database"}, "values": {"mean_charges_e": {"Hf": 1.71, "Ni": -0.54, "Ir": -2.22, "Zn": 0.28, "Al": 1.82}, "mean_basin_volumes_Å3": {"Hf": 12.1, "Ni": 14.0, "Ir": 23.8, "Zn": 11.9, "Al": 6.5}}, "ground_state": {"method": "r²SCAN", "program": "our DFT code", "energy_above_hull_meV_per_atom": 58, "magnetic_order": "none"}, "run_times": {"this_property": ["Our DFT code, r²SCAN single point with Bader charges (8 atoms, 720 k-points): 47 s on 4 vCPUs (AMD EPYC)."]}}